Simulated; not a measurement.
{"material": "La₃S₄ on 3C-SiC(001)", "family": "contacts to silicon carbide", "design": {"semiconductor": "3C-SiC", "face": "(001)", "contact": "La3S4"}, "name": "La₃S₄ on 3C-SiC(001)", "semiconductor": "3C-SiC", "semiconductor_face": "(001)", "contact": "La3S4", "contact_structure": "relaxed from COD 1539565", "contact_space_group": "I-43d", "spin": "none, so any magnetic order is left out", "terminating_element": null, "segregated_element": null, "method": "Periodic cells of alternating semiconductor and contact, each with two interfaces and its own orientation of the contact, which takes the strain. The learned potential PET-MAD chose each cell's endings and arrangement. Our DFT code then relaxed all but the semiconductor's middle in r²SCAN (PAW, 480 eV). A barrier joins r²SCAN's Fermi level to the bulk's HSE06 band edges through the electrostatic potential in that middle, with spin–orbit coupling in the valence edge. It and the interface energy are means of the cell's two interfaces. The interface energy is against the bulk semiconductor and the strained contact, whose strain energy is the learned potential's, at the chemical potentials given, which are in the middle of any range that is left free, and against the pure element for any added atoms. That with no reservoir has each cell at the potentials that favour it least, of those that the two crystals allow. A relaxation has settled once its forces are under 0.12 eV/Å and the next step promises under 0.03 eV, or once they are under 0.35 eV/Å and two steps have gained under 0.03 eV.", "check_against_measurements": {"summary": "This method failed its comparison with measurements on such contacts. Against 8 published barriers of cleanly laid or reacted contacts on bare 6H-SiC, it was 0.39 eV off (root mean square), and 0.18 eV too high on average. Seven more, on oxygen-covered 3C-SiC, were 0.71 eV too low. Over all 15, the difference between two contacts was 0.51 eV off, which is worse than the 0.41 eV of predicting none, and had the right sign in only 12 of 23 pairs that differ by 0.2 eV or more. Most compounds, and interface energies, are unchecked. The calculated gaps are 0.11 to 0.14 eV under the measured ones in Hara's thesis (Kyoto University). So these values are this method's, and aren't known to be a real contact's.", "properties": {}}, "notes": ["every interface is clean and at 0 K; the search lets the outer 3 to 4 Å of each crystal mix, which for a reactive metal can take up most or all of the contact, as that may be only 11 Å thick", "the search is short and can miss the lowest arrangement, and the barriers have no image lowering or band bending", "the k-mesh is shifted to leave out the zone's centre, so states at a band's very edge aren't sampled; a negative barrier means that the Fermi level lies in the band, and its size is rough", "VASP supplied the band edges' small steps from the k-mesh to the true extrema, and the spin–orbit shift"], "caution": "Some of these results are doubtful; see the notes after them.", "electron_barrier_eV": 0.38, "hole_barrier_eV": 1.84, "hse06_band_gap_eV": 2.22, "interface_energy_J_per_m2": 2.04, "interface_energy_with_no_reservoir_J_per_m2": 3.44, "values_are": "means over the cells", "cells_without_a_result": 0, "barrier_standard_error_eV": 0.37, "barrier_standard_error_is": "from the difference between a cell's two interfaces", "chemical_potentials_against_the_elements_eV": {"Si": -0.36, "C": -0.36, "La": -2.89, "S": -2.16}, "cells": [{"contact_face": "(100)", "contact_strains_percent": [-0.6, -0.6], "area_angstrom2": 75.8, "formula": "C80La15S25Si88", "electron_barrier_eV": 0.3, "hole_barrier_eV": 1.92, "interface_energy_J_per_m2": 2.0, "rough_electron_barriers_at_the_semiconductors_upper_and_lower_faces_from_the_field_in_its_middle_eV": [-0.27, 0.87], "k_mesh": [4, 4, 1], "largest_force_eV_per_angstrom": 0.09, "relaxation_settled": true, "thickest_mixed_layer_angstrom": 0.0, "contact_atoms": 40, "contact_atoms_over_3.6_angstrom_from_the_semiconductors": 28, "structure_from_the_learned_potential": {"lattice_angstrom": [[6.157, 6.157, 0.0], [-6.157, 6.157, 0.0], [1.444, -0.165, 37.475]], "species": ["S", "S", "S", "S", "La", "La", "S", "S", "La", "La", "S", "S", "S", "Si", "Si", "Si", "Si", "Si", "Si", "Si", "Si", "C", "C", "C", "C", "C", "C", "C", "C", "Si", "Si", "Si", "Si", "Si", "Si", "Si", "Si", "C", "C", "C", "C", "C", "C", "C", "C", "Si", "Si", "Si", "Si", "Si", "Si", "Si", "Si", "C", "C", "C", "C", "C", "C", "C", "C", "Si", "Si", "Si", "Si", "Si", "Si", "Si", "Si", "C", "C", "C", "C", "C", "C", "C", "C", "Si", "Si", "Si", "Si", "Si", "Si", "Si", "Si", "C", "C", "C", "C", "C", "C", "C", "C", "Si", "Si", "Si", "Si", "Si", "Si", "Si", "Si", "C", "C", "C", "C", "C", "C", "C", "C", "Si", "Si", "Si", "Si", "Si", "Si", "Si", "Si", "C", "C", "C", "C", "C", "C", "C", "C", "Si", "Si", "Si", "Si", "Si", "Si", "Si", "Si", "C", "C", "C", "C", "C", "C", "C", "C", "Si", "Si", "Si", "Si", "Si", "Si", "Si", "Si", "C", "C", "C", "C", "C", "C", "C", "C", "Si", "Si", "Si", "Si", "Si", "Si", "Si", "Si", "C", "C", "C", "C", "C", "C", "C", "C", "Si", "Si", "Si", "Si", "Si", "Si", "Si", "Si", "S", "S", "S", "S", "La", "La", "S", "S", "La", "S", "S", "La", "La", "S", "S", "La", "S", "S", "La", "La", "S", "S", "La", "S", "S", "La", "La"], "cartesian_positions_angstrom": [[-3.02, 7.084, -15.777], [0.058, 11.533, -15.623], [2.355, 4.646, -14.961], [1.058, 7.704, -14.905], [-1.375, 9.181, -14.664], [3.878, 7.055, -14.198], [-2.624, 4.017, -13.902], [0.185, 2.248, -13.655], [-0.081, 5.089, -13.274], [-4.426, 6.094, -13.059], [-1.872, 7.421, -12.366], [-0.961, 11.039, -12.324], [3.042, 7.732, -11.573], [1.749, 4.644, -10.399], [-1.698, 4.626, -10.377], [4.208, 4.654, -10.373], [1.151, 1.515, -10.379], [-1.105, 7.679, -10.351], [-4.213, 4.63, -10.288], [-1.322, 1.548, -10.218], [1.312, 7.692, -10.205], [-1.532, 9.244, -9.373], [1.514, 3.075, -9.311], [-1.508, 6.181, -9.273], [-4.63, 6.155, -9.257], [4.598, 6.128, -9.248], [1.55, 9.264, -9.234], [-1.542, 3.106, -9.222], [1.543, 6.144, -9.203], [-3.089, 9.205, -8.234], [-3.067, 6.188, -8.194], [-0.012, 9.282, -8.185], [-0.003, 12.288, -8.169], [0.01, 3.103, -8.169], [0.002, 6.131, -8.143], [3.074, 6.162, -8.141], [-3.069, 3.086, -8.141], [3.08, 4.59, -7.106], [-0.008, 7.714, -7.101], [0.002, 1.539, -7.096], [-3.075, 7.71, -7.096], [-3.075, 4.643, -7.087], [-0.011, 10.775, -7.067], [3.08, 7.7, -7.062], [0.001, 4.615, -7.058], [-4.616, 7.699, -5.999], [-1.541, 7.705, -5.996], [1.533, 7.704, -5.99], [1.548, 4.61, -5.989], [-4.616, 4.624, -5.99], [4.608, 4.611, -5.988], [-1.532, 1.541, -5.986], [-1.543, 4.622, -5.981], [-1.539, 3.08, -4.898], [-1.539, 6.165, -4.903], [-4.618, 6.161, -4.904], [1.54, 3.076, -4.901], [1.54, 6.157, -4.906], [1.539, 9.241, -4.901], [-1.541, 9.235, -4.898], [4.616, 6.154, -4.903], [0.0, 0.0, -3.81], [0.0, 3.079, -3.81], [-3.079, 3.079, -3.81], [-3.079, 6.157, -3.81], [3.079, 3.079, -3.81], [3.079, 6.157, -3.81], [0.0, 6.157, -3.81], [0.0, 9.236, -3.81], [0.0, 1.539, -2.721], [0.0, 4.618, -2.721], [-3.079, 4.618, -2.721], [-3.079, 7.696, -2.721], [3.079, 4.618, -2.721], [3.079, 7.696, -2.721], [0.0, 7.696, -2.721], [0.0, 10.775, -2.721], [1.539, 10.775, -1.633], [1.539, 1.539, -1.633], [4.618, 7.696, -1.633], [-1.539, 4.618, -1.633], [-1.539, 7.696, -1.633], [4.618, 4.618, -1.633], [1.539, 4.618, -1.633], [1.539, 7.696, -1.633], [-4.618, 6.157, -0.544], [1.539, 3.079, -0.544], [-1.539, 3.079, -0.544], [-1.539, 6.157, -0.544], [-1.539, 9.236, -0.544], [4.618, 6.157, -0.544], [1.539, 6.157, -0.544], [1.539, 9.236, -0.544], [-3.079, 3.079, 0.544], [-3.079, 6.157, 0.544], [0.0, 0.0, 0.544], [0.0, 3.079, 0.544], [0.0, 6.157, 0.544], [0.0, 9.236, 0.544], [3.079, 3.079, 0.544], [3.079, 6.157, 0.544], [-3.079, 4.618, 1.633], [-3.079, 7.696, 1.633], [0.0, 1.539, 1.633], [0.0, 4.618, 1.633], [0.0, 7.696, 1.633], [0.0, 10.775, 1.633], [3.079, 4.618, 1.633], [3.079, 7.696, 1.633], [4.618, 7.696, 2.721], [-1.539, 4.618, 2.721], [-4.618, 4.618, 2.721], [1.539, 1.539, 2.721], [1.539, 4.618, 2.721], [1.539, 7.696, 2.721], [-1.539, 7.696, 2.721], [4.618, 4.618, 2.721], [-1.539, 3.079, 3.81], [-1.539, 6.157, 3.81], [-4.618, 6.157, 3.81], [1.539, 3.079, 3.81], [1.539, 6.157, 3.81], [1.539, 9.236, 3.81], [-1.539, 9.236, 3.81], [4.618, 6.157, 3.81], [-0.001, -0.003, 4.895], [0.0, 3.076, 4.9], [-3.078, 3.078, 4.9], [-3.078, 6.155, 4.895], [3.079, 3.075, 4.9], [3.079, 6.155, 4.893], [0.002, 6.156, 4.894], [0.0, 9.234, 4.9], [3.083, 4.62, 5.989], [3.074, 7.69, 5.989], [-0.007, 1.53, 5.99], [0.007, 4.622, 5.99], [0.007, 7.69, 5.992], [-3.078, 4.623, 5.992], [-0.006, 10.777, 5.993], [-3.078, 7.687, 5.993], [-1.532, 4.625, 7.071], [-4.624, 7.68, 7.071], [1.534, 10.778, 7.072], [-1.532, 7.684, 7.073], [4.608, 7.675, 7.076], [1.549, 4.631, 7.076], [1.544, 7.684, 7.083], [4.614, 4.623, 7.084], [-1.547, 3.071, 8.134], [1.546, 3.077, 8.133], [1.535, 9.236, 8.161], [-1.533, 9.226, 8.16], [-1.514, 6.16, 8.189], [-4.641, 6.144, 8.188], [1.567, 6.157, 8.21], [4.593, 6.149, 8.21], [-0.0, 3.073, 9.188], [3.072, 3.075, 9.216], [3.086, 9.228, 9.219], [-3.077, 6.15, 9.24], [0.001, 9.23, 9.239], [0.041, 6.15, 9.298], [6.12, 6.152, 9.299], [3.08, 6.152, 9.357], [-0.008, 1.565, 10.302], [0.009, 4.58, 10.303], [-3.066, 7.675, 10.308], [-3.092, 4.627, 10.311], [3.086, 7.747, 10.408], [3.071, 4.556, 10.406], [0.069, 7.703, 10.404], [-0.066, 10.756, 10.404], [1.536, 1.782, 11.318], [-1.535, 4.36, 11.32], [-1.524, 7.907, 11.343], [1.525, 10.549, 11.348], [1.503, 4.272, 11.486], [-1.5, 1.868, 11.496], [-1.598, 10.31, 11.479], [1.602, 8.146, 11.488], [-4.703, 6.154, 12.745], [-1.461, 6.151, 12.744], [2.01, 7.61, 13.561], [4.152, 4.693, 13.553], [0.811, 5.145, 14.322], [-0.819, 0.999, 14.338], [-1.623, 3.664, 15.14], [1.624, 2.47, 15.145], [-3.083, 6.144, 15.493], [0.715, 10.856, 16.082], [-0.719, 7.582, 16.063], [2.175, 8.423, 16.465], [-2.156, 10.026, 16.424], [1.621, 5.462, 17.128], [4.566, 6.843, 17.198], [0.024, 3.07, 17.71], [-3.774, 7.613, 18.268], [-2.416, 4.61, 18.24], [0.807, 11.437, 18.938], [-0.818, 6.952, 18.904], [1.569, 8.518, 19.328], [-1.597, 9.891, 19.253], [3.04, 6.104, 19.945], [-0.603, 1.42, 20.402], [0.625, 4.601, 20.258], [-3.862, 8.494, 21.085], [-2.225, 3.799, 21.064]]}, "structure_relaxed_in_r2scan": {"lattice_angstrom": [[6.157, 6.157, 0.0], [-6.157, 6.157, 0.0], [1.473, -0.188, 37.514]], "species": ["S", "S", "S", "S", "La", "La", "S", "S", "La", "La", "S", "S", "S", "Si", "Si", "Si", "Si", "Si", "Si", "Si", "Si", "C", "C", "C", "C", "C", "C", "C", "C", "Si", "Si", "Si", "Si", "Si", "Si", "Si", "Si", "C", "C", "C", "C", "C", "C", "C", "C", "Si", "Si", "Si", "Si", "Si", "Si", "Si", "Si", "C", "C", "C", "C", "C", "C", "C", "C", "Si", "Si", "Si", "Si", "Si", "Si", "Si", "Si", "C", "C", "C", "C", "C", "C", "C", "C", "Si", "Si", "Si", "Si", "Si", "Si", "Si", "Si", "C", "C", "C", "C", "C", "C", "C", "C", "Si", "Si", "Si", "Si", "Si", "Si", "Si", "Si", "C", "C", "C", "C", "C", "C", "C", "C", "Si", "Si", "Si", "Si", "Si", "Si", "Si", "Si", "C", "C", "C", "C", "C", "C", "C", "C", "Si", "Si", "Si", "Si", "Si", "Si", "Si", "Si", "C", "C", "C", "C", "C", "C", "C", "C", "Si", "Si", "Si", "Si", "Si", "Si", "Si", "Si", "C", "C", "C", "C", "C", "C", "C", "C", "Si", "Si", "Si", "Si", "Si", "Si", "Si", "Si", "C", "C", "C", "C", "C", "C", "C", "C", "Si", "Si", "Si", "Si", "Si", "Si", "Si", "Si", "S", "S", "S", "S", "La", "La", "S", "S", "La", "S", "S", "La", "La", "S", "S", "La", "S", "S", "La", "La", "S", "S", "La", "S", "S", "La", "La"], "cartesian_positions_angstrom": [[-3.046, 7.112, -15.846], [0.014, 11.549, -15.685], [2.338, 4.698, -15.071], [1.074, 7.795, -15.017], [-1.397, 9.204, -14.6], [3.864, 7.092, -14.176], [-2.596, 4.032, -13.946], [0.192, 2.257, -13.727], [-0.058, 5.074, -13.148], [-4.417, 6.11, -13.013], [-1.811, 7.424, -12.383], [-1.016, 11.054, -12.368], [3.037, 7.733, -11.583], [1.723, 4.634, -10.394], [-1.649, 4.611, -10.396], [4.213, 4.661, -10.346], [1.229, 1.499, -10.414], [-1.118, 7.666, -10.323], [-4.292, 4.633, -10.305], [-1.285, 1.543, -10.204], [1.335, 7.685, -10.184], [-1.525, 9.241, -9.368], [1.51, 3.067, -9.297], [-1.513, 6.168, -9.268], [-4.64, 6.143, -9.217], [4.604, 6.13, -9.229], [1.555, 9.26, -9.217], [-1.541, 3.1, -9.209], [1.548, 6.139, -9.189], [-3.101, 9.198, -8.23], [-3.078, 6.184, -8.187], [-0.002, 9.279, -8.177], [0.007, 12.281, -8.153], [0.014, 3.097, -8.167], [0.002, 6.129, -8.141], [3.075, 6.16, -8.134], [-3.063, 3.082, -8.139], [3.08, 4.588, -7.094], [-0.005, 7.71, -7.088], [-0.0, 1.536, -7.08], [-3.07, 7.706, -7.083], [-3.074, 4.636, -7.075], [-0.016, 10.767, -7.05], [3.085, 7.698, -7.05], [-0.002, 4.613, -7.048], [-4.618, 7.697, -5.999], [-1.537, 7.702, -5.993], [1.535, 7.702, -5.988], [1.545, 4.608, -5.989], [-4.615, 4.621, -5.988], [4.604, 4.606, -5.984], [-1.53, 1.54, -5.983], [-1.543, 4.62, -5.98], [-1.539, 3.079, -4.888], [-1.539, 6.162, -4.894], [-4.617, 6.16, -4.896], [1.54, 3.075, -4.893], [1.54, 6.155, -4.898], [1.54, 9.238, -4.893], [-1.541, 9.232, -4.888], [4.616, 6.152, -4.894], [0.0, 0.0, -3.81], [0.0, 3.079, -3.81], [-3.079, 3.079, -3.81], [-3.079, 6.157, -3.81], [3.079, 3.079, -3.81], [3.079, 6.157, -3.81], [0.0, 6.157, -3.81], [0.0, 9.236, -3.81], [0.0, 1.539, -2.721], [0.0, 4.618, -2.721], [-3.079, 4.618, -2.721], [-3.079, 7.696, -2.721], [3.079, 4.618, -2.721], [3.079, 7.696, -2.721], [0.0, 7.696, -2.721], [0.0, 10.775, -2.721], [1.539, 10.775, -1.633], [1.539, 1.539, -1.633], [4.618, 7.696, -1.633], [-1.539, 4.618, -1.633], [-1.539, 7.696, -1.633], [4.618, 4.618, -1.633], [1.539, 4.618, -1.633], [1.539, 7.696, -1.633], [-4.618, 6.157, -0.544], [1.539, 3.079, -0.544], [-1.539, 3.079, -0.544], [-1.539, 6.157, -0.544], [-1.539, 9.236, -0.544], [4.618, 6.157, -0.544], [1.539, 6.157, -0.544], [1.539, 9.236, -0.544], [-3.079, 3.079, 0.544], [-3.079, 6.157, 0.544], [0.0, 0.0, 0.544], [0.0, 3.079, 0.544], [0.0, 6.157, 0.544], [0.0, 9.236, 0.544], [3.079, 3.079, 0.544], [3.079, 6.157, 0.544], [-3.079, 4.618, 1.633], [-3.079, 7.696, 1.633], [0.0, 1.539, 1.633], [0.0, 4.618, 1.633], [0.0, 7.696, 1.633], [0.0, 10.775, 1.633], [3.079, 4.618, 1.633], [3.079, 7.696, 1.633], [4.618, 7.696, 2.721], [-1.539, 4.618, 2.721], [-4.618, 4.618, 2.721], [1.539, 1.539, 2.721], [1.539, 4.618, 2.721], [1.539, 7.696, 2.721], [-1.539, 7.696, 2.721], [4.618, 4.618, 2.721], [-1.539, 3.079, 3.81], [-1.539, 6.157, 3.81], [-4.618, 6.157, 3.81], [1.539, 3.079, 3.81], [1.539, 6.157, 3.81], [1.539, 9.236, 3.81], [-1.539, 9.236, 3.81], [4.618, 6.157, 3.81], [-0.002, -0.001, 4.891], [-0.0, 3.078, 4.898], [-3.079, 3.079, 4.897], [-3.079, 6.157, 4.891], [3.079, 3.078, 4.897], [3.078, 6.157, 4.89], [0.002, 6.157, 4.892], [-0.0, 9.236, 4.897], [3.084, 4.622, 5.987], [3.074, 7.691, 5.987], [-0.008, 1.532, 5.99], [0.007, 4.624, 5.99], [0.006, 7.691, 5.99], [-3.079, 4.625, 5.991], [-0.006, 10.78, 5.991], [-3.078, 7.688, 5.991], [-1.533, 4.628, 7.069], [-4.625, 7.685, 7.068], [1.532, 10.785, 7.069], [-1.532, 7.685, 7.07], [4.605, 7.68, 7.073], [1.552, 4.634, 7.073], [1.543, 7.686, 7.08], [4.614, 4.627, 7.081], [-1.549, 3.073, 8.13], [1.548, 3.082, 8.13], [1.534, 9.242, 8.156], [-1.533, 9.227, 8.156], [-1.514, 6.162, 8.184], [-4.643, 6.15, 8.183], [1.566, 6.161, 8.203], [4.591, 6.152, 8.204], [-0.0, 3.078, 9.184], [3.073, 3.082, 9.213], [3.083, 9.231, 9.215], [-3.079, 6.156, 9.23], [0.0, 9.235, 9.234], [0.043, 6.148, 9.293], [6.114, 6.165, 9.293], [3.078, 6.157, 9.357], [-0.012, 1.576, 10.293], [0.011, 4.58, 10.292], [-3.064, 7.678, 10.295], [-3.096, 4.635, 10.297], [3.095, 7.757, 10.408], [3.063, 4.556, 10.404], [0.073, 7.706, 10.395], [-0.072, 10.763, 10.394], [1.534, 1.786, 11.302], [-1.535, 4.371, 11.302], [-1.522, 7.896, 11.332], [1.52, 10.573, 11.338], [1.494, 4.304, 11.505], [-1.492, 1.853, 11.508], [-1.608, 10.328, 11.476], [1.609, 8.141, 11.483], [-4.706, 6.164, 12.761], [-1.459, 6.149, 12.756], [2.008, 7.627, 13.558], [4.149, 4.689, 13.549], [0.806, 5.15, 14.336], [-0.814, 1.003, 14.348], [-1.617, 3.673, 15.148], [1.619, 2.468, 15.152], [-3.086, 6.145, 15.538], [0.705, 10.866, 16.071], [-0.713, 7.582, 16.048], [2.174, 8.422, 16.458], [-2.156, 10.037, 16.422], [1.623, 5.474, 17.1], [4.562, 6.842, 17.17], [0.021, 3.07, 17.724], [-3.758, 7.614, 18.238], [-2.428, 4.614, 18.214], [0.814, 11.431, 18.971], [-0.826, 6.969, 18.916], [1.569, 8.526, 19.275], [-1.604, 9.902, 19.217], [3.047, 6.131, 19.972], [-0.578, 1.438, 20.365], [0.616, 4.622, 20.191], [-3.845, 8.522, 21.114], [-2.215, 3.82, 21.119]]}}, {"contact_face": "(100)", "contact_strains_percent": [-0.6, -0.6], "area_angstrom2": 75.8, "formula": "C80La19S30Si88", "electron_barrier_eV": 0.46, "hole_barrier_eV": 1.77, "interface_energy_J_per_m2": 2.07, "rough_electron_barriers_at_the_semiconductors_upper_and_lower_faces_from_the_field_in_its_middle_eV": [-0.01, 0.92], "k_mesh": [4, 4, 1], "largest_force_eV_per_angstrom": 0.106, "relaxation_settled": true, "thickest_mixed_layer_angstrom": 0.0, "contact_atoms": 49, "contact_atoms_over_3.6_angstrom_from_the_semiconductors": 35, "structure_from_the_learned_potential": {"lattice_angstrom": [[6.157, 6.157, 0.0], [-6.157, 6.157, 0.0], [2.831, -1.806, 40.362]], "species": ["S", "S", "S", "S", "La", "La", "La", "S", "S", "La", "S", "S", "S", "Si", "Si", "Si", "Si", "Si", "Si", "Si", "Si", "C", "C", "C", "C", "C", "C", "C", "C", "Si", "Si", "Si", "Si", "Si", "Si", "Si", "Si", "C", "C", "C", "C", "C", "C", "C", "C", "Si", "Si", "Si", "Si", "Si", "Si", "Si", "Si", "C", "C", "C", "C", "C", "C", "C", "C", "Si", "Si", "Si", "Si", "Si", "Si", "Si", "Si", "C", "C", "C", "C", "C", "C", "C", "C", "Si", "Si", "Si", "Si", "Si", "Si", "Si", "Si", "C", "C", "C", "C", "C", "C", "C", "C", "Si", "Si", "Si", "Si", "Si", "Si", "Si", "Si", "C", "C", "C", "C", "C", "C", "C", "C", "Si", "Si", "Si", "Si", "Si", "Si", "Si", "Si", "C", "C", "C", "C", "C", "C", "C", "C", "Si", "Si", "Si", "Si", "Si", "Si", "Si", "Si", "C", "C", "C", "C", "C", "C", "C", "C", "Si", "Si", "Si", "Si", "Si", "Si", "Si", "Si", "C", "C", "C", "C", "C", "C", "C", "C", "Si", "Si", "Si", "Si", "Si", "Si", "Si", "Si", "C", "C", "C", "C", "C", "C", "C", "C", "Si", "Si", "Si", "Si", "Si", "Si", "Si", "Si", "S", "S", "S", "S", "La", "La", "S", "La", "S", "S", "La", "S", "S", "La", "La", "S", "S", "La", "S", "S", "La", "La", "S", "S", "La", "S", "S", "La", "La", "S", "S", "La", "S", "S", "La", "La"], "cartesian_positions_angstrom": [[-2.266, 3.107, -15.63], [-3.884, 6.217, -15.627], [1.535, 3.988, -14.879], [4.609, 5.29, -14.855], [-0.011, 1.564, -14.624], [-2.108, 8.771, -13.628], [2.096, 6.651, -13.593], [0.794, 9.203, -13.606], [-0.794, 6.229, -13.616], [-3.076, 4.641, -12.992], [-4.315, 7.346, -12.336], [-1.846, 1.927, -12.333], [3.081, 4.626, -11.64], [1.303, 10.754, -10.396], [-1.306, 4.649, -10.392], [-1.221, 7.756, -10.371], [1.226, 7.642, -10.386], [1.166, 1.501, -10.284], [-1.169, 1.59, -10.284], [-1.261, 10.79, -10.261], [1.263, 4.612, -10.259], [1.515, 9.208, -9.288], [-1.518, 6.196, -9.285], [1.536, 3.05, -9.268], [4.619, 6.196, -9.27], [-4.645, 6.14, -9.259], [-1.513, 3.108, -9.258], [-1.527, 9.251, -9.23], [1.522, 6.15, -9.23], [3.073, 9.242, -8.224], [-3.075, 6.158, -8.224], [-3.073, 9.23, -8.192], [3.071, 6.171, -8.195], [0.014, 9.221, -8.147], [-0.013, 6.178, -8.145], [0.003, 12.311, -8.127], [-0.004, 3.09, -8.126], [-3.08, 4.621, -7.116], [3.078, 7.71, -7.105], [-3.079, 7.69, -7.105], [3.078, 4.622, -7.101], [-0.001, 4.629, -7.064], [0.0, 10.771, -7.065], [0.0, 1.543, -7.06], [-0.001, 7.7, -7.057], [-1.551, 4.619, -5.994], [-4.607, 4.621, -5.994], [4.61, 4.616, -5.989], [1.546, 4.624, -5.989], [-1.548, 7.696, -5.989], [1.548, 7.701, -5.989], [-4.607, 7.697, -5.988], [4.608, 7.7, -5.989], [-1.544, 3.081, -4.901], [-1.544, 6.156, -4.902], [-4.614, 6.158, -4.901], [1.543, 3.081, -4.902], [1.544, 6.161, -4.9], [1.543, 9.24, -4.902], [-1.544, 9.236, -4.9], [4.613, 6.159, -4.903], [0.0, 0.0, -3.81], [0.0, 3.079, -3.81], [-3.079, 3.079, -3.81], [-3.079, 6.157, -3.81], [3.079, 3.079, -3.81], [3.079, 6.157, -3.81], [0.0, 6.157, -3.81], [0.0, 9.236, -3.81], [0.0, 1.539, -2.721], [0.0, 4.618, -2.721], [-3.079, 4.618, -2.721], [-3.079, 7.696, -2.721], [3.079, 4.618, -2.721], [3.079, 7.696, -2.721], [0.0, 7.696, -2.721], [0.0, 10.775, -2.721], [1.539, 10.775, -1.633], [1.539, 1.539, -1.633], [4.618, 7.696, -1.633], [-1.539, 4.618, -1.633], [-1.539, 7.696, -1.633], [4.618, 4.618, -1.633], [1.539, 4.618, -1.633], [1.539, 7.696, -1.633], [-4.618, 6.157, -0.544], [1.539, 3.079, -0.544], [-1.539, 3.079, -0.544], [-1.539, 6.157, -0.544], [-1.539, 9.236, -0.544], [4.618, 6.157, -0.544], [1.539, 6.157, -0.544], [1.539, 9.236, -0.544], [-3.079, 3.079, 0.544], [-3.079, 6.157, 0.544], [0.0, 0.0, 0.544], [0.0, 3.079, 0.544], [0.0, 6.157, 0.544], [0.0, 9.236, 0.544], [3.079, 3.079, 0.544], [3.079, 6.157, 0.544], [-3.079, 4.618, 1.633], [-3.079, 7.696, 1.633], [0.0, 1.539, 1.633], [0.0, 4.618, 1.633], [0.0, 7.696, 1.633], [0.0, 10.775, 1.633], [3.079, 4.618, 1.633], [3.079, 7.696, 1.633], [4.618, 7.696, 2.721], [-1.539, 4.618, 2.721], [-4.618, 4.618, 2.721], [1.539, 1.539, 2.721], [1.539, 4.618, 2.721], [1.539, 7.696, 2.721], [-1.539, 7.696, 2.721], [4.618, 4.618, 2.721], [-1.539, 3.079, 3.81], [-1.539, 6.157, 3.81], [-4.618, 6.157, 3.81], [1.539, 3.079, 3.81], [1.539, 6.157, 3.81], [1.539, 9.236, 3.81], [-1.539, 9.236, 3.81], [4.618, 6.157, 3.81], [-0.001, -0.001, 4.896], [0.0, 3.076, 4.896], [-3.079, 3.076, 4.895], [-3.078, 6.156, 4.895], [3.078, 3.076, 4.895], [3.08, 6.156, 4.896], [0.001, 6.156, 4.896], [0.002, 9.234, 4.895], [-3.085, 4.616, 5.986], [-0.001, 10.773, 5.988], [3.086, 4.615, 5.987], [0.0, 4.615, 5.988], [0.008, 7.697, 5.993], [3.081, 7.693, 5.993], [-3.078, 7.695, 5.994], [-0.005, 1.536, 5.995], [-1.544, 4.605, 7.062], [1.546, 4.622, 7.064], [-1.532, 7.704, 7.071], [1.534, 10.773, 7.072], [-1.535, 10.767, 7.075], [-4.622, 7.686, 7.075], [1.548, 7.692, 7.083], [4.614, 7.69, 7.084], [-1.54, 6.152, 8.134], [1.542, 3.082, 8.149], [1.54, 9.245, 8.173], [4.617, 6.137, 8.18], [-1.559, 3.075, 8.181], [1.563, 6.147, 8.182], [-4.636, 6.141, 8.188], [-1.519, 9.243, 8.194], [-0.009, 6.15, 9.212], [-3.058, 6.148, 9.215], [0.005, 3.072, 9.224], [3.066, 3.086, 9.232], [3.048, 9.231, 9.28], [0.044, 9.23, 9.286], [6.12, 6.132, 9.284], [3.11, 6.158, 9.291], [-3.09, 7.696, 10.291], [-0.006, 4.619, 10.299], [0.011, 7.659, 10.31], [-0.016, 1.543, 10.314], [-3.077, 4.653, 10.367], [3.059, 7.699, 10.375], [3.112, 4.584, 10.4], [0.019, 10.755, 10.496], [-1.544, 7.877, 11.298], [-4.631, 7.431, 11.307], [1.521, 4.891, 11.339], [-1.521, 4.373, 11.369], [-4.55, 5.026, 11.477], [1.512, 7.372, 11.514], [-1.545, 1.808, 11.456], [-1.546, 10.35, 11.506], [1.362, 3.021, 12.678], [-1.496, 6.281, 12.803], [-4.049, 4.222, 13.505], [4.527, 4.842, 13.616], [0.039, 8.563, 14.075], [4.25, 8.136, 14.351], [1.949, 6.576, 15.041], [2.076, 3.714, 15.248], [0.428, 1.143, 15.851], [-0.77, 4.303, 15.859], [-3.3, 5.695, 16.068], [-1.859, 8.21, 16.469], [1.176, 9.674, 16.811], [-1.059, 11.373, 17.423], [0.595, 6.682, 17.487], [2.261, 4.327, 18.09], [3.46, 7.472, 18.223], [-0.277, 2.819, 18.482], [-4.893, 6.553, 18.993], [-1.783, 5.285, 18.95], [2.046, 9.79, 19.625], [-2.548, 8.192, 19.556], [0.393, 7.464, 20.278], [-0.918, 10.551, 20.164], [2.855, 5.943, 20.821], [1.279, 3.504, 21.161], [-1.752, 2.23, 21.247], [-1.062, 5.145, 21.917], [-5.574, 6.731, 21.922], [-3.999, 4.379, 22.383], [-2.66, 7.507, 22.318], [-0.246, 8.999, 23.081], [1.253, 6.522, 23.428], [4.425, 5.321, 23.394], [2.089, 3.651, 24.084], [3.579, 8.206, 24.109]]}, "structure_relaxed_in_r2scan": {"lattice_angstrom": [[6.157, 6.157, 0.0], [-6.157, 6.157, 0.0], [2.826, -1.761, 40.379]], "species": ["S", "S", "S", "S", "La", "La", "La", "S", "S", "La", "S", "S", "S", "Si", "Si", "Si", "Si", "Si", "Si", "Si", "Si", "C", "C", "C", "C", "C", "C", "C", "C", "Si", "Si", "Si", "Si", "Si", "Si", "Si", "Si", "C", "C", "C", "C", "C", "C", "C", "C", "Si", "Si", "Si", "Si", "Si", "Si", "Si", "Si", "C", "C", "C", "C", "C", "C", "C", "C", "Si", "Si", "Si", "Si", "Si", "Si", "Si", "Si", "C", "C", "C", "C", "C", "C", "C", "C", "Si", "Si", "Si", "Si", "Si", "Si", "Si", "Si", "C", "C", "C", "C", "C", "C", "C", "C", "Si", "Si", "Si", "Si", "Si", "Si", "Si", "Si", "C", "C", "C", "C", "C", "C", "C", "C", "Si", "Si", "Si", "Si", "Si", "Si", "Si", "Si", "C", "C", "C", "C", "C", "C", "C", "C", "Si", "Si", "Si", "Si", "Si", "Si", "Si", "Si", "C", "C", "C", "C", "C", "C", "C", "C", "Si", "Si", "Si", "Si", "Si", "Si", "Si", "Si", "C", "C", "C", "C", "C", "C", "C", "C", "Si", "Si", "Si", "Si", "Si", "Si", "Si", "Si", "C", "C", "C", "C", "C", "C", "C", "C", "Si", "Si", "Si", "Si", "Si", "Si", "Si", "Si", "S", "S", "S", "S", "La", "La", "S", "La", "S", "S", "La", "S", "S", "La", "La", "S", "S", "La", "S", "S", "La", "La", "S", "S", "La", "S", "S", "La", "La", "S", "S", "La", "S", "S", "La", "La"], "cartesian_positions_angstrom": [[-2.27, 3.103, -15.633], [-3.88, 6.206, -15.637], [1.524, 3.996, -14.91], [4.626, 5.274, -14.886], [-0.008, 1.558, -14.562], [-2.081, 8.774, -13.513], [2.077, 6.635, -13.482], [0.793, 9.188, -13.576], [-0.79, 6.223, -13.587], [-3.076, 4.631, -12.94], [-4.331, 7.346, -12.327], [-1.826, 1.911, -12.324], [3.08, 4.617, -11.618], [1.308, 10.75, -10.417], [-1.307, 4.645, -10.416], [-1.245, 7.761, -10.39], [1.254, 7.633, -10.396], [1.173, 1.499, -10.251], [-1.173, 1.584, -10.25], [-1.258, 10.786, -10.23], [1.259, 4.608, -10.228], [1.514, 9.202, -9.298], [-1.514, 6.194, -9.296], [1.545, 3.047, -9.246], [4.612, 6.191, -9.248], [-4.647, 6.129, -9.254], [-1.509, 3.11, -9.253], [-1.523, 9.25, -9.212], [1.522, 6.144, -9.212], [3.067, 9.241, -8.227], [-3.068, 6.154, -8.227], [-3.063, 9.228, -8.178], [3.062, 6.167, -8.179], [0.017, 9.219, -8.144], [-0.015, 6.176, -8.144], [0.007, 12.312, -8.119], [-0.007, 3.082, -8.118], [-3.079, 4.619, -7.11], [3.077, 7.709, -7.095], [-3.077, 7.685, -7.095], [3.078, 4.619, -7.086], [-0.005, 4.623, -7.056], [0.004, 10.771, -7.056], [0.0, 1.54, -7.046], [-0.0, 7.698, -7.047], [-1.554, 4.615, -5.993], [-4.603, 4.621, -5.993], [4.611, 4.614, -5.987], [1.546, 4.623, -5.987], [-1.548, 7.692, -5.987], [1.548, 7.702, -5.988], [-4.605, 7.693, -5.986], [4.605, 7.701, -5.986], [-1.545, 3.08, -4.894], [-1.544, 6.153, -4.896], [-4.613, 6.157, -4.894], [1.543, 3.08, -4.897], [1.544, 6.16, -4.894], [1.544, 9.24, -4.896], [-1.543, 9.233, -4.895], [4.614, 6.157, -4.897], [0.0, 0.0, -3.81], [0.0, 3.079, -3.81], [-3.079, 3.079, -3.81], [-3.079, 6.157, -3.81], [3.079, 3.079, -3.81], [3.079, 6.157, -3.81], [0.0, 6.157, -3.81], [0.0, 9.236, -3.81], [0.0, 1.539, -2.721], [0.0, 4.618, -2.721], [-3.079, 4.618, -2.721], [-3.079, 7.696, -2.721], [3.079, 4.618, -2.721], [3.079, 7.696, -2.721], [0.0, 7.696, -2.721], [0.0, 10.775, -2.721], [1.539, 10.775, -1.633], [1.539, 1.539, -1.633], [4.618, 7.696, -1.633], [-1.539, 4.618, -1.633], [-1.539, 7.696, -1.633], [4.618, 4.618, -1.633], [1.539, 4.618, -1.633], [1.539, 7.696, -1.633], [-4.618, 6.157, -0.544], [1.539, 3.079, -0.544], [-1.539, 3.079, -0.544], [-1.539, 6.157, -0.544], [-1.539, 9.236, -0.544], [4.618, 6.157, -0.544], [1.539, 6.157, -0.544], [1.539, 9.236, -0.544], [-3.079, 3.079, 0.544], [-3.079, 6.157, 0.544], [0.0, 0.0, 0.544], [0.0, 3.079, 0.544], [0.0, 6.157, 0.544], [0.0, 9.236, 0.544], [3.079, 3.079, 0.544], [3.079, 6.157, 0.544], [-3.079, 4.618, 1.633], [-3.079, 7.696, 1.633], [0.0, 1.539, 1.633], [0.0, 4.618, 1.633], [0.0, 7.696, 1.633], [0.0, 10.775, 1.633], [3.079, 4.618, 1.633], [3.079, 7.696, 1.633], [4.618, 7.696, 2.721], [-1.539, 4.618, 2.721], [-4.618, 4.618, 2.721], [1.539, 1.539, 2.721], [1.539, 4.618, 2.721], [1.539, 7.696, 2.721], [-1.539, 7.696, 2.721], [4.618, 4.618, 2.721], [-1.539, 3.079, 3.81], [-1.539, 6.157, 3.81], [-4.618, 6.157, 3.81], [1.539, 3.079, 3.81], [1.539, 6.157, 3.81], [1.539, 9.236, 3.81], [-1.539, 9.236, 3.81], [4.618, 6.157, 3.81], [-0.002, -0.004, 4.896], [-0.0, 3.074, 4.895], [-3.08, 3.073, 4.894], [-3.079, 6.154, 4.895], [3.077, 3.075, 4.894], [3.08, 6.154, 4.895], [-0.001, 6.155, 4.896], [0.002, 9.233, 4.895], [-3.085, 4.611, 5.983], [-0.001, 10.77, 5.987], [3.082, 4.612, 5.984], [-0.002, 4.613, 5.986], [0.006, 7.694, 5.994], [3.078, 7.69, 5.992], [-3.079, 7.694, 5.993], [-0.006, 1.533, 5.995], [-1.549, 4.599, 7.062], [1.543, 4.619, 7.062], [-1.534, 7.699, 7.073], [1.536, 10.768, 7.071], [-1.537, 10.759, 7.072], [-4.623, 7.683, 7.075], [1.545, 7.687, 7.085], [4.611, 7.687, 7.083], [-1.544, 6.144, 8.132], [1.538, 3.082, 8.143], [1.541, 9.239, 8.174], [4.612, 6.127, 8.17], [-1.563, 3.07, 8.175], [1.553, 6.14, 8.176], [-4.63, 6.135, 8.179], [-1.523, 9.237, 8.191], [-0.018, 6.144, 9.218], [-3.057, 6.143, 9.221], [-0.001, 3.073, 9.219], [3.059, 3.081, 9.23], [3.05, 9.217, 9.29], [0.042, 9.214, 9.288], [6.123, 6.128, 9.265], [3.1, 6.149, 9.283], [-3.096, 7.695, 10.29], [-0.017, 4.61, 10.3], [0.004, 7.644, 10.309], [-0.018, 1.536, 10.278], [-3.072, 4.641, 10.366], [3.054, 7.672, 10.37], [3.099, 4.579, 10.389], [0.016, 10.753, 10.477], [-1.546, 7.89, 11.306], [-4.646, 7.444, 11.295], [1.509, 4.876, 11.341], [-1.524, 4.364, 11.404], [-4.557, 5.023, 11.44], [1.508, 7.386, 11.524], [-1.53, 1.754, 11.4], [-1.549, 10.359, 11.476], [1.302, 2.99, 12.708], [-1.548, 6.339, 12.858], [-4.121, 4.277, 13.466], [4.545, 4.811, 13.565], [0.11, 8.525, 14.134], [4.367, 8.256, 14.247], [2.112, 6.665, 15.118], [2.128, 3.815, 15.242], [0.429, 1.209, 15.898], [-0.721, 4.414, 15.883], [-3.28, 5.766, 15.836], [-1.867, 8.245, 16.473], [1.192, 9.772, 16.796], [-1.055, 11.45, 17.438], [0.6, 6.741, 17.469], [2.281, 4.377, 18.1], [3.457, 7.544, 18.281], [-0.274, 2.885, 18.508], [-4.916, 6.636, 19.066], [-1.786, 5.321, 18.986], [2.021, 9.854, 19.602], [-2.506, 8.217, 19.515], [0.4, 7.499, 20.304], [-0.91, 10.588, 20.18], [2.838, 5.985, 20.821], [1.258, 3.567, 21.184], [-1.749, 2.27, 21.282], [-1.088, 5.181, 21.966], [-5.56, 6.781, 21.963], [-4.001, 4.409, 22.363], [-2.669, 7.566, 22.296], [-0.25, 9.037, 23.094], [1.253, 6.556, 23.42], [4.416, 5.364, 23.364], [2.077, 3.71, 24.159], [3.584, 8.219, 24.181]]}}], "notes_on_the_results": {"notes": ["at electron barriers under 0.02 eV the Fermi level is inside r²SCAN's own conduction band, whose electrons may hold the barrier up", "the search could add or remove atoms at the chemical potentials given, as if from a reservoir, and the interface energy includes what that gained; had the two crystals been their only source, with pure elements left over, the same cells would give 3.44 J/m², or less if those elements reacted in turn"]}, "run_times": ["structure search with the learned potential PET-MAD, 2 runs (208 to 217 atoms): 1,017 to 1,129 s each on 16 vCPUs (AMD EPYC).", "r²SCAN relaxation in our DFT code, 2 runs (208 to 217 atoms): 247 to 637 s each on 16 vCPUs (Intel Xeon).", "r²SCAN single point in our DFT code (208 atoms): 1,346 s on 16 vCPUs (Intel Xeon).", "r²SCAN single point in our DFT code (217 atoms): 362 s on 16 vCPUs (Intel Xeon)."]}